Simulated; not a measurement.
{"formula": "Zn(OH)2", "space_group": "P2_12_12_1", "property": "band gap under pressure", "method": {"name": "r²SCAN, from cells of slightly less and more volume with the shape and atoms relaxed, at 0 K", "program": "dft", "known_error": "In our tests of r²SCAN on nine mostly stiff crystals without moments, the gap's dE/d ln V was on average 1.0 eV from the measured one and its dE/dP 7 meV per GPa, though a soft crystal's error per GPa can be many times that."}, "notes": ["The remaining notes are on the crystal's structure and ground state.", "The gap in r²SCAN is typically 20 to 30% too narrow, by our tests."], "structure": {"cell": {"a": 4.921, "b": 5.236, "c": 8.063}, "sites": [["Zn", "4a", 0.0617, 0.1561, 0.1268], ["O", "4a", 0.1349, 0.6107, 0.5821], ["O", "4a", 0.1872, 0.836, 0.2201], ["H", "4a", 0.143, 0.1376, 0.7827], ["H", "4a", 0.1953, 0.4366, 0.6086]], "relaxed_in": "r²SCAN", "starting_structure": "a calculated one from the Materials Project"}, "values": {"gap_slope_with_pressure_meV_per_GPa": 29.4, "gap_slope_with_log_volume_eV": -1.28, "least_direct_gap_slope_with_log_volume_eV": -1.28, "hydrostatic_bulk_modulus_GPa": 43.4}, "ground_state": {"method": "r²SCAN", "program": "dft", "energy_above_hull_meV_per_atom": 1, "band_gap_eV": 3.51, "magnetic_order": "none"}, "notes_on_the_results": {"notes": ["With 2% less and more volume (steps of 0.02 in ln V), and the shape and atoms relaxed, the pressure changes by +0.91 and −0.83 GPa, which is a bulk modulus of 43.4 GPa. Each 1% of volume changes a by 0.42%, b by 0.18% and c by 0.39%.", "The r²SCAN gap changes by +26 meV when squeezed and by −25 meV when stretched, so dE/d ln V is −1.28 eV and dE/dP is 29.4 meV per GPa.", "The gap stays direct, so the least direct gap has nearly the same slope."]}, "run_times": {"this_property": ["r²SCAN relaxation in a fixed cell, 6 runs (20 atoms, 192 k-points): from 12 s (1 step) to 22 s (5 steps) on 16 vCPUs (AMD EPYC), summing to 1.7 min.", "r²SCAN single point with band energies, 3 runs (20 atoms, 48 k-points, bands at 54 k-points): 8 to 9 s each on 16 vCPUs (AMD EPYC), summing to 25 s.", "Together these used 34 vCPU-minutes."]}}